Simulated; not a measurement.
{"formula": "Ag2CoPdF6", "space_group": "P-1", "property": "magnetic ordering temperature, exchange couplings and magnons", "method": {"name": "r²SCAN+U (U = 2.3 eV on Co) fit to collinear orders' energies, with a classical Monte Carlo", "program": "The DFT code and UppASD 6.0.2", "known_error": "On oxides and fluorides with a U it was mostly too low, and came within a quarter of the measured ordering temperature for 7 of 9 in our first test but only 1 of 11 in a second, where it gave 0.1 to 2 times the measured one, and it was far too high for a ferromagnetic iodide."}, "notes": ["These values belong to the calculated collinear order, which may well not be the real one, and another order would have others.", "The couplings are from the energies of collinear orders, with the relaxed crystal held. 28 runs were made, in cells of up to 40 atoms. The k-meshes have 24 to 48 points.", "The magnons are from linear spin-wave theory without anisotropy.", "The Curie–Weiss temperature is much rougher than an ordering temperature, and can have the wrong sign where couplings compete.", "A coupling's neighbours are the number of such pairs that an atom of its first site has, on average.", "With the same couplings, quantum spins S would have mean-field and Curie–Weiss temperatures (S + 1)/S times as large as these classical ones.", "With a U the couplings and magnons may still be too strong. Classical spins order too low, which can hide that in the temperature.", "The remaining notes are on the crystal's structure and ground state.", "In our tests on five chlorides and bromides, the gap in r²SCAN with a U was up to 1.5 eV too narrow. We have tested no fluoride, whose gap may be several eV too narrow.", "r²SCAN+U can choose the wrong magnetic order, or give one to a crystal that really has none."], "caution": "The crystal's structure or ground state is in some doubt; see the notes after the results.", "structure": {"cell": {"a": 4.713, "b": 5.476, "c": 5.884, "alpha": 64.19, "beta": 76.5, "gamma": 88.91}, "sites": [["Ag", "2i", 0.2644, 0.7221, 0.5363], ["Co", "1a", 0, 0, 0], ["Pd", "1e", 0.5, 0.5, 0], ["F", "2i", 0.1347, 0.6079, 0.1623], ["F", "2i", 0.2366, 0.1265, 0.6356], ["F", "2i", 0.3029, 0.1384, 0.1171]], "relaxed_in": "r²SCAN+U (U = 2.3 eV on Co)", "starting_structure": "a calculated one from the Alexandria database"}, "values": {"neel_temperature_K": 5.9, "mean_field_temperature_K": 7.9, "curie_weiss_temperature_K": 5.4, "model_keeps_the_order": true, "magnon_bandwidth_meV": 2.5, "fastest_magnon_speed_km_per_s": 0.46, "slowest_magnon_speed_km_per_s": 0.16, "mean_spins_with_what_they_induce_μB": {"Co": 3.0}, "chief_couplings": [{"pair": "Co–Co", "distance_Å": 4.71, "neighbours": 2, "spins": "parallel", "J_meV": 0.0}, {"pair": "Co–Co", "distance_Å": 5.48, "neighbours": 2, "spins": "parallel", "J_meV": 0.12}, {"pair": "Co–Co", "distance_Å": 5.88, "neighbours": 2, "spins": "opposed", "J_meV": -0.14}, {"pair": "Co–Co", "distance_Å": 6.05, "neighbours": 2, "spins": "opposed", "J_meV": -0.05}, {"pair": "Co–Co", "distance_Å": 6.84, "neighbours": 2, "spins": "opposed", "J_meV": 0.03}, {"pair": "Co–Co", "distance_Å": 7.16, "neighbours": 2, "spins": "parallel", "J_meV": 0.22}, {"pair": "Co–Co", "distance_Å": 7.29, "neighbours": 2, "spins": "parallel", "J_meV": 0.52}, {"pair": "Co–Co", "distance_Å": 8.41, "neighbours": 2, "spins": "opposed", "J_meV": 0.0}]}, "ground_state": {"method": "r²SCAN+U", "program": "dft", "energy_above_hull_meV_per_atom": 21, "magnetic_order": "antiferromagnetic", "kind_of_order_is_decided_in_this_method": false}, "notes_on_the_results": {"notes": ["They are fitted to E = −Σ J e·e over pairs of unit vectors, so a positive J favours parallel spins. There are 10 couplings, out to 8.4 Å, which take in those of longer bonds. Of the couplings, 2 are too small to tell from none, and taken as none. The fit misses the energies by 0.00 meV per spin, where those energies span 2.0 meV per spin.", "All of one atom's couplings add up to: Co +2.05 meV. In such a sum each counts as positive where it favours this order. In the model, parallel spins lie 0.33 meV per spin above this order, with the structure held.", "In the model this order is stable against every small turn, so no spiral, canting or other order lies lower.", "The remaining notes are on the crystal's structure and ground state.", "The magnetic order is undecided, since the lowest states are too close to rank with confidence."]}, "run_times": {"this_property": ["r²SCAN+U single point, 28 runs (spin-polarised): from 11 s (20 atoms, 40 k-points) to 41 s (40 atoms, 24 k-points) on 16 vCPUs (AMD EPYC), summing to 10 min.", "UppASD, classical Heisenberg Monte Carlo temperature scan with the model's ground state and spin waves (2 spins and 16 couplings per cell, supercells of some thousands of spins): 27 s on 16 vCPUs (AMD EPYC).", "Together these used 2.8 vCPU-hours."]}}